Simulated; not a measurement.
{"formula": "ZrCrSi", "space_group": "Pnma", "property": "phonon-limited electrical resistivity", "method": {"name": "An attempt at harmonic phonons and their coupling to each spin's electrons by linear response in PBEsol, without spin–orbit coupling", "program": "dft", "known_error": "It leaves out magnons and disorder of the spins, and in our tests it gave 0.24 to 0.79 times the measured resistivities of seven magnets that are ordered at 300 K, and Fe's current a polarisation of 21%, against 77% measured in a film (arXiv:2412.20531)."}, "notes": ["It's in PBEsol since we don't run r²SCAN's linear response on magnets.", "The remaining notes are on the crystal's structure and ground state.", "A real form can lie above another if it is made at high pressure or temperature. DFT can also misrank two forms, as r²SCAN puts rutile above anatase, and hcp Co above bcc.", "r²SCAN puts the magnetic metals Cr, Fe and Co too low in energy beside many of their compounds, so one that has been made can seem unstable, most of all where that element is among its competing phases.", "r²SCAN can give a metal moments that are too large, or that the real one lacks, and can choose the wrong order.", "r²SCAN's large moments on Cr made several metals' volumes over 5% too large in our tests."], "caution": "The crystal's structure or ground state is in some doubt; see the notes after the results.", "structure": {"cell": {"a": 6.721, "b": 3.7, "c": 7.93}, "sites": [["Zr", "4c", 0.0324, 0.25, 0.1709], ["Cr", "4c", 0.1309, 0.25, 0.5586], ["Si", "4c", 0.2631, 0.25, 0.8643]], "relaxed_in": "r²SCAN", "starting_structure": "a calculated one from the Materials Project"}, "values": {"resistivity_300K_microohm_cm": null}, "ground_state": {"method": "r²SCAN", "program": "dft", "energy_above_hull_meV_per_atom": 25, "magnetic_order": "antiferromagnetic"}, "notes_on_the_results": {"notes": ["No value is given. PBEsol loses its moments, so the response would be of another state than the ground state's. Either state may be the real one.", "The remaining notes are on the crystal's structure and ground state.", "The crystal lies 25 meV per atom above another structure of this formula, one built by analogy with a form of ZrVSi, in space group P4/nmm."]}, "run_times": {"this_property": ["PBEsol single point, 2 runs (12 atoms): 21 s (54 k-points, spin-polarised) and 28 s (500 k-points) on 4 vCPUs (Intel Xeon).", "PBEsol single point (12 atoms, 500 k-points, spin-polarised): 13 s on 16 vCPUs (AMD EPYC).", "PBEsol relaxation, 2 runs (12 atoms): 7 s (216 k-points, 5 steps) and 16 s (200 k-points, spin-polarised, 7 steps) on 16 vCPUs (AMD EPYC).", "Together these used 13 vCPU-minutes."]}}